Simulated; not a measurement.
{"property": "core-level binding energies and their shifts (XPS)", "surface": "bare Ir(111)", "species": "H2 (hydrogen), after a reaction on the surface. It is split into 2 × H (bonded to the surface's Ir). Within the adsorbate 1 H–H bond opened.", "series": ["Core levels of the products of the adsorption of light diatomic gases on bare Ir(111), changing the molecule", "Core levels of the products of the adsorption of H2 on the close-packed faces of bare metals, changing the metal"], "slab": "The slab was cut from the bulk crystal, with 4 atomic layers. The lowest 2 are held at the bulk's places. Here its cell has 64 Ir and 2 H in all, on 1.02 nm², which makes 0.98 of the added species per nm².", "definition": "A binding energy is the energy that takes one electron out of that atom's core shell, with the other electrons relaxed and the nuclei held, as in the main line of an X-ray photoelectron spectrum (XPS). It counts from the Fermi level. For a shift from a gas, the clean face's work function is added. A shift is this line less the other, so that a positive one is a higher binding energy. Its initial-state part is the change in the depth of the shell's Kohn–Sham level without a hole, and its final-state part is the rest, which is negative where the hole is better screened. Satellites, multiplets and vibrations are left out.", "method": "Plane-wave PAW DFT in VASP 6.6.1, in r²SCAN, RPBE and PBEsol, all on that one structure, with a cutoff of 450 eV, real-space projectors, Gaussian smearing of 0.15 eV, a shifted 3×3 mesh, and the Coulomb kernel cut off across the vacuum. The PAW files are Ir and H. Each energy is the difference of two self-consistent total energies, with and without the hole (ΔSCF). The hole is spherical and has no spin, and the rest of the core is frozen. The runs have no spin. The electron goes to the Fermi level. Our own classical correction, for a charge and its mirror image with the calculated dipole, takes out the repulsion of the hole's periodic images. Charges are Bader's, from critic2, and count the hole's own. They're only a rough guide to a shift, since a hole makes its atom's basin swell, and the border between two atoms of one element moves easily. So a species' gain of Bader electrons overstates what the hole draws from the slab, most of all where its atom is bonded to the surface. A bond here is a distance within about 0.4 Å of the sum of two covalent radii.", "scale": "The calculation gives only differences, so each functional is made to match one measured line of each element, which no shift depends on: Ir 4f7/2 at 60.8 eV from the Fermi level in iridium (as given by the X-Ray Data Booklet).", "known_errors": "Our lab check was on faces of metals, clean and with atoms or small molecules. r²SCAN missed 19 measured shifts of the substrate's own top atoms by 0.07 eV on average, or 20% of their mean size (RPBE by 0.06 eV and PBEsol by 0.06 eV), and by 0.1 at most, and had the right sign in 15 of the 15 of 0.2 eV or more. It missed 34 binding energies by 0.20 eV on average, or 0.05% (RPBE by 0.26 eV and PBEsol by 0.27 eV), and by 0.7 at most. In a change of those from one species or surface to another it missed by 0.29 eV, or 23% of the changes' mean size. That met our own marks. No all-electron calculation has tested the frozen core of Ir. In tests on Al, Cu or Ru, a line moved by 0.02 eV on average and 0.07 at most with the holes twice as far apart, at the same coverage (6 holes, in PBEsol); by 0.01 eV on average and 0.02 at most with a finer k-mesh (6 holes, in PBEsol); by 0.04 eV on average and 0.14 at most with a cutoff of 600 eV and exact projectors (6 holes, in r²SCAN). At the top of a tall species the holes' distance moved one by 0.11 eV. No thicker slab of a metal was tested. No shift of a surface species from a free molecule was checked against measurements, and such a one also has the error of the face's vacuum level. The lines are for this coverage, and include the field of the species in the other cells. In three PBEsol tests outside metals, a quarter of the coverage moved a line by 0.14 to 0.37 eV, or 14 to 27% of the species' change to the vacuum level. A line also depends on its structure: bonds 0.02 Å shorter moved one molecule's Hf 4f by 0.22 eV.", "substrate": {"about": "Its own lines are of a hole in a supercell of 64 atoms of the bulk crystal, at the slab's calculated lattice. The scales' crystals have lattices of their own, so even a pure metal's line can differ a little from the one that sets its scale.", "binding_energy_eV": {"Ir 4f7/2": {"r²SCAN": 60.81, "RPBE": 60.81, "PBEsol": 60.81}}, "clean_face's_work_function_eV": {"r²SCAN": 5.56, "RPBE": 5.35, "PBEsol": 5.64}, "work_function_with_the_species_in_r²SCAN_eV": 5.52}, "lines": [{"line": "Ir 4f7/2", "atom": "Ir1", "which_is": "surface Ir bonded to 2 H and 9 Ir", "atoms_like_it_with_itself": 1, "bond_lengths_ang": {"H": [1.86, 1.87], "Ir": "2.70 to 2.80"}, "height_over_the_clean_face's_outermost_heavy_atom_ang": 0.1, "binding_energy_eV": {"r²SCAN": 60.34, "RPBE": 60.35, "PBEsol": 60.35}, "shifts": [{"from": "the substrate's own line", "eV": {"r²SCAN": -0.47, "RPBE": -0.45, "PBEsol": -0.45}, "initial-state_part_in_r²SCAN_eV": -0.49, "final-state_part_in_r²SCAN_eV": 0.02}], "in_r²SCAN": {"bader_charge_without_and_with_the_hole_e": [0.01, -0.14], "correction_for_the_hole's_images_already_included_eV": 0.0}}, {"line": "Ir 4f7/2", "atom": "Ir2", "which_is": "surface Ir bonded to H and 9 Ir", "atoms_like_it_with_itself": 4, "bond_lengths_ang": {"H": [1.91], "Ir": "2.66 to 2.80"}, "height_over_the_clean_face's_outermost_heavy_atom_ang": 0.0, "binding_energy_eV": {"r²SCAN": 60.31, "RPBE": 60.32, "PBEsol": 60.33}, "shifts": [{"from": "the substrate's own line", "eV": {"r²SCAN": -0.5, "RPBE": -0.49, "PBEsol": -0.48}, "initial-state_part_in_r²SCAN_eV": -0.5, "final-state_part_in_r²SCAN_eV": 0.0}], "in_r²SCAN": {"bader_charge_without_and_with_the_hole_e": [-0.03, -0.18], "correction_for_the_hole's_images_already_included_eV": 0.0}}], "agreement_of_the_functionals": {"shifts_whose_sign_they_agree_on": 2, "shifts_whose_sign_they_disagree_on": 0, "their_mean_span": "0.02 eV, or 4% of the shifts' mean size"}, "clean_face's_top_atoms'_binding_energies_in_r²SCAN_eV": ["Ir bonded to 9 Ir, 0.0 Å deep: 60.34", "Ir bonded to 12 Ir, 2.2 Å deep: 60.96"], "structure": {"about": "In Å, with z along the outward normal. The atoms with lines are numbered, and the rest of the species and the slab's nearest atoms follow.", "cell_ang": [[10.844, 0.0, 0.0], [-5.422, 9.391, 0.0], [0.0, 0.0, 18.0]], "atoms": ["Ir1 0.00 0.00 0.00", "Ir2 2.80 0.02 -0.03", "H 1.38 -0.78 0.97", "H 0.00 1.60 0.98", "Ir 5.46 0.02 -0.06", "Ir 4.10 0.79 -2.23", "Ir 4.10 2.37 -0.06", "Ir -1.31 0.80 -2.22", "Ir 0.04 -1.54 -2.22", "Ir 2.75 -1.55 -2.22", "Ir -2.69 0.01 -0.06", "Ir -1.34 -2.34 -0.06", "Ir 1.39 0.79 -2.22", "Ir 4.12 -2.34 -0.06", "Ir -1.36 2.39 -0.03", "Ir 1.39 -2.37 -0.03", "Ir 1.42 2.40 -0.03"]}, "run_times": ["the ground state of a slab in VASP, in PBEsol and then RPBE and then r²SCAN (66 atoms): 845 s on 16 vCPUs (AMD EPYC).", "a core hole of a slab in VASP, in PBEsol and then RPBE and then r²SCAN, 2 runs (66 atoms): 1,266 to 1,835 s each on 16 vCPUs (AMD EPYC)."]}